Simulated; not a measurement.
{"formula": "LiBO2", "space_group": "P2_1/c", "property": "infrared spectrum", "method": {"name": "r²SCAN, from the harmonic vibrations at Γ and the Born charges", "program": "dft", "known_error": "In our tests of r²SCAN on 200 measured infrared and Raman lines of 41 crystals, half of the frequencies were within 1.6% and nine in ten within 7%, soft ones worst, but no intensity was compared with a measurement."}, "notes": ["By symmetry, the optical modes are 12Ag + 12Bg, seen in Raman spectra alone; and 11Au + 10Bu, seen in infrared spectra alone.", "Only a few kinds of bond are examined in naming a mode's motion, so it may also stretch others.", "The lines are at their harmonic, transverse frequencies. Stability away from Γ wasn't calculated. Intensities are areas, averaged over directions and for a mole of the formula as it's written. A relative one has the largest as 100, and is null where symmetry forbids the line. Brackets give the direction of the field that is absorbed. Only the main shares of the kinetic energy are given.", "The remaining notes are on the crystal's structure and ground state.", "A real form can lie above another if it is made at high pressure or temperature. DFT can also misrank two forms, as r²SCAN puts rutile above anatase, and hcp Co above bcc.", "The gap in r²SCAN is typically 20 to 30% too narrow, by our tests."], "caution": "Some of these results are doubtful; see the notes after them.", "values": {"infrared_active_lines": 21, "strongest_line_cm-1": 1143, "its_intensity_km_per_mol": 1029, "total_intensity_km_per_mol": 3067, "highest_polar_longitudinal_frequency_cm-1": 1604, "lines": [{"frequency_cm-1": 103, "symmetry": "Bu (⊥ b)", "relative_intensity": 0, "raman_active": false, "kinetic_energy": "O 85%"}, {"frequency_cm-1": 117, "symmetry": "Bg", "relative_intensity": null, "raman_active": true, "kinetic_energy": "O 68%, B 23%"}, {"frequency_cm-1": 125, "symmetry": "Ag", "relative_intensity": null, "raman_active": true, "kinetic_energy": "O 70%, B 24%"}, {"frequency_cm-1": 153, "symmetry": "Bg", "relative_intensity": null, "raman_active": true, "kinetic_energy": "O 75%, B 22%"}, {"frequency_cm-1": 176, "symmetry": "Ag", "relative_intensity": null, "raman_active": true, "kinetic_energy": "O 98%"}, {"frequency_cm-1": 189, "symmetry": "Au (∥ b)", "relative_intensity": 0, "raman_active": false, "kinetic_energy": "O 97%"}, {"frequency_cm-1": 240, "symmetry": "Ag", "relative_intensity": null, "raman_active": true, "kinetic_energy": "O 81%"}, {"frequency_cm-1": 241, "symmetry": "Au (∥ b)", "relative_intensity": 0, "raman_active": false, "kinetic_energy": "O 79%"}, {"frequency_cm-1": 300, "symmetry": "Ag", "relative_intensity": null, "raman_active": true, "kinetic_energy": "O 77%, Li 16%"}, {"frequency_cm-1": 302, "symmetry": "Bg", "relative_intensity": null, "raman_active": true, "kinetic_energy": "O 89%"}, {"frequency_cm-1": 329, "symmetry": "Au (∥ b)", "relative_intensity": 0, "raman_active": false, "kinetic_energy": "O 70%, Li 21%"}, {"frequency_cm-1": 347, "symmetry": "Au (∥ b)", "relative_intensity": 17, "raman_active": false, "kinetic_energy": "Li 72%, O 25%"}, {"frequency_cm-1": 363, "symmetry": "Ag", "relative_intensity": null, "raman_active": true, "kinetic_energy": "Li 91%"}, {"frequency_cm-1": 369, "symmetry": "Bu (⊥ b)", "relative_intensity": 1, "raman_active": false, "kinetic_energy": "O 55%, Li 42%"}, {"frequency_cm-1": 394, "symmetry": "Bu (⊥ b)", "relative_intensity": 10, "raman_active": false, "kinetic_energy": "Li 77%, O 20%"}, {"frequency_cm-1": 413, "symmetry": "Bg", "relative_intensity": null, "raman_active": true, "kinetic_energy": "O 75%, Li 23%"}, {"frequency_cm-1": 419, "symmetry": "Bu (⊥ b)", "relative_intensity": 4, "raman_active": false, "kinetic_energy": "Li 53%, O 46%"}, {"frequency_cm-1": 421, "symmetry": "Bg", "relative_intensity": null, "raman_active": true, "kinetic_energy": "Li 81%, O 17%"}, {"frequency_cm-1": 436, "symmetry": "Ag", "relative_intensity": null, "raman_active": true, "kinetic_energy": "Li 93%"}, {"frequency_cm-1": 436, "symmetry": "Au (∥ b)", "relative_intensity": 0, "raman_active": false, "kinetic_energy": "Li 81%, O 16%"}, {"frequency_cm-1": 472, "symmetry": "Bg", "relative_intensity": null, "raman_active": true, "kinetic_energy": "Li 89%"}, {"frequency_cm-1": 476, "symmetry": "Ag", "relative_intensity": null, "raman_active": true, "kinetic_energy": "Li 81%, O 17%"}, {"frequency_cm-1": 492, "symmetry": "Bg", "relative_intensity": null, "raman_active": true, "kinetic_energy": "Li 84%"}, {"frequency_cm-1": 494, "symmetry": "Au (∥ b)", "relative_intensity": 0, "raman_active": false, "kinetic_energy": "Li 92%"}, {"frequency_cm-1": 520, "symmetry": "Bu (⊥ b)", "relative_intensity": 27, "raman_active": false, "kinetic_energy": "Li 83%"}, {"frequency_cm-1": 635, "symmetry": "Au (∥ b)", "relative_intensity": 5, "raman_active": false, "kinetic_energy": "O 66%, B 31%"}, {"frequency_cm-1": 640, "symmetry": "Ag", "relative_intensity": null, "raman_active": true, "kinetic_energy": "O 64%, B 33%"}, {"frequency_cm-1": 668, "symmetry": "Ag", "relative_intensity": null, "raman_active": true, "kinetic_energy": "B 85%"}, {"frequency_cm-1": 679, "symmetry": "Bu (⊥ b)", "relative_intensity": 17, "raman_active": false, "kinetic_energy": "B 71%, O 28%"}, {"frequency_cm-1": 703, "symmetry": "Au (∥ b)", "relative_intensity": 0, "raman_active": false, "kinetic_energy": "B 85%"}, {"frequency_cm-1": 721, "symmetry": "Bu (⊥ b)", "relative_intensity": 0, "raman_active": false, "kinetic_energy": "O 87%"}, {"frequency_cm-1": 724, "symmetry": "Bg", "relative_intensity": null, "raman_active": true, "kinetic_energy": "O 86%"}, {"frequency_cm-1": 726, "symmetry": "Ag", "relative_intensity": null, "raman_active": true, "kinetic_energy": "O 85%"}, {"frequency_cm-1": 728, "symmetry": "Au (∥ b)", "relative_intensity": 9, "raman_active": false, "kinetic_energy": "O 84%"}, {"frequency_cm-1": 750, "symmetry": "Bg", "relative_intensity": null, "raman_active": true, "kinetic_energy": "B 69%, O 30%"}, {"frequency_cm-1": 1081, "symmetry": "Bg", "relative_intensity": null, "raman_active": true, "kinetic_energy": "O 95%", "motion": "stretches B–O"}, {"frequency_cm-1": 1085, "symmetry": "Bu (⊥ b)", "relative_intensity": 0, "raman_active": false, "kinetic_energy": "O 97%", "motion": "stretches B–O"}, {"frequency_cm-1": 1143, "symmetry": "Au (∥ b)", "relative_intensity": 100, "raman_active": false, "kinetic_energy": "B 51%, O 49%", "motion": "stretches B–O"}, {"frequency_cm-1": 1144, "symmetry": "Ag", "relative_intensity": null, "raman_active": true, "kinetic_energy": "B 51%, O 49%", "motion": "stretches B–O"}, {"frequency_cm-1": 1188, "symmetry": "Bg", "relative_intensity": null, "raman_active": true, "kinetic_energy": "B 86%", "motion": "stretches B–O"}, {"frequency_cm-1": 1194, "symmetry": "Bu (⊥ b)", "relative_intensity": 0, "raman_active": false, "kinetic_energy": "B 87%", "motion": "stretches B–O"}, {"frequency_cm-1": 1413, "symmetry": "Bu (⊥ b)", "relative_intensity": 100, "raman_active": false, "kinetic_energy": "B 72%, O 28%", "motion": "stretches B–O"}, {"frequency_cm-1": 1425, "symmetry": "Bg", "relative_intensity": null, "raman_active": true, "kinetic_energy": "B 71%, O 29%", "motion": "stretches B–O"}, {"frequency_cm-1": 1459, "symmetry": "Au (∥ b)", "relative_intensity": 4, "raman_active": false, "kinetic_energy": "B 69%, O 30%", "motion": "stretches B–O"}, {"frequency_cm-1": 1491, "symmetry": "Ag", "relative_intensity": null, "raman_active": true, "kinetic_energy": "B 70%, O 30%", "motion": "stretches B–O"}]}, "structure": {"cell": {"a": 5.819, "b": 4.354, "c": 6.412, "beta": 114.88}, "sites": [["Li", "4e", 0.0654, 0.2123, 0.1546], ["B", "4e", 0.3751, 0.6756, 0.2271], ["O", "4e", 0.144, 0.724, 0.6819], ["O", "4e", 0.415, 0.1441, 0.7411]], "relaxed_in": "r²SCAN", "starting_structure": "a measured one from the Crystallography Open Database"}, "ground_state": {"method": "r²SCAN", "program": "dft", "energy_above_hull_meV_per_atom": 16, "magnetic_order": "none"}, "notes_on_the_results": {"notes": ["The second strongest line, at 1413 cm⁻¹, is 100% as strong as the strongest, so a small error could make them change places.", "The Born charges, as means over directions and each element's atoms, are 1.05 for Li, 2.16 for B and −1.60 for O. A line's dipole needn't follow from the mean Born charges, since their principal values run from 0.94 to 2.85 for B and from −2.85 to −0.70 for O.", "The remaining notes are on the crystal's structure and ground state.", "The crystal lies 16 meV per atom above another structure of this formula, a measured one (COD 9009881) in space group I-42d."]}, "run_times": {"this_property": ["r²SCAN DFPT Γ-point phonons, permittivity and Born charges with their ground state (16 atoms, 72 k-points, further k-points of its own for the field's response): 25 s on 16 vCPUs (Intel Xeon)."]}}